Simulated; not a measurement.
{"title": "In(CH₃)₃(g) + H* → In(CH₃)₂* + CH₄(g), at a surface N adatom on H-covered AlN(0001)-2×2 with N adatoms", "sort": "exchange with a surface group", "process": "epitaxy on AlN from the vapour, or its doping, pretreatment or contamination", "equation": "In(CH₃)₃(g) + H* → In(CH₃)₂* + CH₄(g)", "surface": "H-covered AlN(0001)-2×2 with N adatoms: the face that ends in Al, with one adatom over a hollow and one rest atom in each 2×2 unit. Each dangling bond bears H. The site is a surface N atom. In the equation, * marks a group on the surface.", "molecules": ["trimethylindium"], "series": [{"series": "exchange with a surface group, as the crystal changes (reaction: In(CH₃)₃(g) + H* → In(CH₃)₂* + CH₄(g); face: (0001)-2×2 with N adatoms; cover of the other sites: H; at a surface N adatom)", "what_changes": "the crystal", "here": "AlN"}, {"series": "exchange with a surface group, as the reaction changes (crystal: AlN; face: (0001)-2×2 with N adatoms; cover of the other sites: H; at a surface N adatom)", "what_changes": "the reaction", "here": "In(CH₃)₃(g) + H* → In(CH₃)₂* + CH₄(g)"}, {"series": "exchange with a surface group, as the face changes (reaction: In(CH₃)₃(g) + H* → In(CH₃)₂* + CH₄(g); crystal: AlN; cover of the other sites: H)", "what_changes": "the face", "here": "(0001)-2×2 with N adatoms, at a surface N adatom"}], "method": {"slab": "The slab has 8 atomic layers, and was built at the bulk's r²SCAN+rVV10 lattice constants. Its lowest two layers are held, as is the underside's ending of H on three dangling bonds in four and BF₃ on the fourth. The top's reconstruction and cover were chosen, and weren't tested against others. For this record DFT relaxed all but the 45 held atoms of the slab's 126 (Al₄₈B₃N₅₁H₁₅F₉), in a periodic cell of 10.75 by 10.75 Å at 120° (1.00 nm²) that is 27.5 Å high.", "dft": "Plane-wave PAW DFT in our DFT code, with a cutoff of 570 eV (around which the plane waves fade out), a 2×2 mesh of k-points shifted from Γ by 0.5 and 0.5 of a step, Gaussian smearing of 0.02 eV and a dipole correction. Each gas is one molecule in a box, at the same cutoff. Structures were converged on r²SCAN+rVV10's own forces, to 0.03 eV/Å unless a doubt says otherwise, by our optimiser, in which a learned potential only chooses the next point. Each energy is then a single point with a search for lower electronic states, magnetic ones included. The values in HSE06-D3(BJ), rev-vdW-DF2, RPBE and ωB97M-V are such single points on r²SCAN+rVV10's structures, and not those methods' own minima or saddles. RPBE has no dispersion term, so can put a state that dispersion binds, as it does a large adsorbed molecule, far too high.", "search": "Paths were searched with the potential PET-MAD (PET-MAD-S 1.6, learned from r²SCAN without spin), with D3(BJ) added. From 1 choice of reacting atoms it relaxed 108 poses with the bonds half made, tried to climb from 14 of them to saddles, and drove the bonds from 10 other starts, and found 24 paths, repeats included. 3 of the lowest paths were then tried in DFT. The record gives one that runs downhill from the gas if there is one, and otherwise the lowest, preferring those without side reactions. Each saddle has a negative curvature in DFT, and was followed down on both sides. A lower path, or another reaction altogether, may exist. Any barrier between the gas and the path's start wasn't searched for in DFT.", "zero_point_terms": "They are harmonic, from the vibrations of 18 atoms at and around the reacting bonds, with all the others held. Each is for r²SCAN+rVV10's own states, and needn't suit a method whose value is between others.", "warnings": "The optimiser's points go through the program's interface for dynamics, which can warn of a trajectory's energy whenever the search jumps to an unrelated structure. A real change of electronic state at a given structure shows against its single point, and is then listed as a doubt."}, "known_errors": ["This sort of step hasn't been checked against measurements. Where 17 of our saddles' energies from the gas were set against experiments, mostly for small molecules on silicon and metals, r²SCAN+rVV10 was off by 0.38 eV on average (70% of their mean size), and too low in 16. On the same structures the error was 0.30 eV (55%) in rev-vdW-DF2, 0.28 eV (51%) in RPBE.", "In 94 random steps of this kind, a second search with two to four times the tries found a path more than 0.1 eV lower, or one with no barrier, in 6, where barriers averaged 1.0 eV. Six slower ones hadn't ended, and neither search can find a mechanism that wasn't among its routes.", "On our structures, mostly of non-metals, VASP's single points repeated 133 of r²SCAN+rVV10's barriers to 0.008 eV on average (1% of their mean size), and 159 reaction energies to 0.012 eV (1%). A finer k-mesh moved such values by under 0.01 eV on average (under 1%), and by 0.17 eV at most.", "Energies are electronic ones, extrapolated to no smearing, with no zero-point, thermal or entropy terms and no spin–orbit coupling. They hold for this slab and coverage, and the slab's size wasn't varied for this case."], "doubts": ["Some of these results are doubtful; see the notes after them."], "reacting_bonds": {"site_and_mechanism": "the molecule's C atom bonds to the surface group's H atom, and the rest of the molecule stays on the surface", "bonds_to_form": ["C128–H125"], "bonds_to_break": ["In127–C128", "N119–H125"], "pairs_that_the_search_drew_together": ["In127–N119"]}, "outcome": "One saddle was found on the path.", "values": [{"quantity": "barrier", "definition": "The energy of the saddle less that of the adsorbed complex. The path itself starts 0.48 eV above the latter, and no barrier between those two was calculated.", "eV": {"r²SCAN+rVV10": 1.42, "HSE06-D3(BJ)": 1.51, "rev-vdW-DF2": 1.4, "RPBE": 1.47, "ωB97M-V": 1.62}, "agreement": "The slab's 4 methods with dispersion span 0.22 eV, or 15% of r²SCAN+rVV10's value.", "zero_point_term_to_add_eV": {"r²SCAN+rVV10": -0.1}}, {"quantity": "saddle's energy from the gas", "definition": "The energy of the saddle less that of the reactants apart. It's negative where the saddle lies below the gas's level.", "eV": {"r²SCAN+rVV10": 0.35, "HSE06-D3(BJ)": 0.27, "rev-vdW-DF2": 0.49, "RPBE": 1.41, "ωB97M-V": 0.54}, "agreement": "The slab's 4 methods with dispersion agree on the sign, and span 0.27 eV, or 77% of r²SCAN+rVV10's value. RPBE, without dispersion, has the same sign as r²SCAN+rVV10.", "zero_point_term_to_add_eV": {"r²SCAN+rVV10": -0.08}}, {"quantity": "reverse barrier", "definition": "The energy of the saddle less that of the path's end.", "eV": {"r²SCAN+rVV10": 1.46, "HSE06-D3(BJ)": 1.49, "rev-vdW-DF2": 1.47, "RPBE": 1.71, "ωB97M-V": 1.62}, "agreement": "The slab's 4 methods with dispersion span 0.16 eV, or 11% of r²SCAN+rVV10's value.", "zero_point_term_to_add_eV": {"r²SCAN+rVV10": -0.12}}, {"quantity": "adsorption energy", "definition": "The energy of the adsorbed complex less that of the reactants apart. It's negative where the gas binds, before it reacts. Only places near the reacting sites were searched.", "eV": {"r²SCAN+rVV10": -1.07, "HSE06-D3(BJ)": -1.24, "rev-vdW-DF2": -0.91, "RPBE": -0.06, "ωB97M-V": -1.08}, "agreement": "The slab's 4 methods with dispersion agree on the sign, and span 0.33 eV, or 31% of r²SCAN+rVV10's value. RPBE, without dispersion, has the same sign as r²SCAN+rVV10.", "zero_point_term_to_add_eV": {"r²SCAN+rVV10": 0.02}}, {"quantity": "reaction energy", "definition": "The energy of the products apart less that of the reactants apart. It's negative where the step releases energy. The surface after was relaxed from this path's end, and may not be in its lowest form.", "eV": {"r²SCAN+rVV10": -0.96, "HSE06-D3(BJ)": -1.06, "rev-vdW-DF2": -0.86, "RPBE": -0.35, "ωB97M-V": -0.91}, "agreement": "The slab's 4 methods with dispersion agree on the sign, and span 0.20 eV, or 21% of r²SCAN+rVV10's value. RPBE, without dispersion, has the same sign as r²SCAN+rVV10.", "zero_point_term_to_add_eV": {"r²SCAN+rVV10": 0.01}}, {"quantity": "reaction energy before anything leaves", "definition": "The energy of the path's end less that of the reactants apart.", "eV": {"r²SCAN+rVV10": -1.11, "HSE06-D3(BJ)": -1.22, "rev-vdW-DF2": -0.98, "RPBE": -0.3, "ωB97M-V": -1.08}, "agreement": "The slab's 4 methods with dispersion agree on the sign, and span 0.24 eV, or 22% of r²SCAN+rVV10's value. RPBE, without dispersion, has the same sign as r²SCAN+rVV10.", "zero_point_term_to_add_eV": {"r²SCAN+rVV10": 0.04}}, {"quantity": "desorption energy of what leaves", "definition": "The energy of the products apart less that of the path's end. It includes the surface's relaxation afterwards, and no barrier to it was searched for.", "eV": {"r²SCAN+rVV10": 0.15, "HSE06-D3(BJ)": 0.16, "rev-vdW-DF2": 0.13, "RPBE": -0.05, "ωB97M-V": 0.17}, "agreement": "The slab's 4 methods with dispersion agree on the sign, and span 0.04 eV, or 27% of r²SCAN+rVV10's value. RPBE, without dispersion, has the opposite sign to r²SCAN+rVV10.", "zero_point_term_to_add_eV": {"r²SCAN+rVV10": -0.03}}], "rate_constants": {"about": "log₁₀ of rates in s⁻¹ over one saddle at one site, by harmonic transition-state theory. Each takes its method's energies, and r²SCAN+rVV10's quantum vibrations of the atoms that the zero-point terms cover, with those under 50 cm⁻¹ raised to that. The spread is that of the methods with dispersion. It isn't the whole error, since tunnelling, other paths, anharmonic motion and the other atoms' entropy are left out. None is given where a barrier is too low for the theory, or from a molecule that the method binds by under 3kT. They haven't been checked against measurements, and aren't rates of growth or etching.", "tables": [{"of": "From the gas over the saddle. It's for a free site and an ideal gas at 1 Torr, and holds while adsorbed molecules mostly desorb again. None is given where they would mostly fill the site.", "rates": [{"celsius": 1100, "log10_per_second": {"r²SCAN+rVV10": -0.8, "HSE06-D3(BJ)": -0.5, "rev-vdW-DF2": -1.3, "RPBE": -4.7, "ωB97M-V": -1.5}, "spread_in_decades": 1.0}, {"celsius": 1350, "log10_per_second": {"r²SCAN+rVV10": -0.5, "HSE06-D3(BJ)": -0.2, "rev-vdW-DF2": -0.9, "RPBE": -3.8, "ωB97M-V": -1.1}, "spread_in_decades": 0.9}, {"celsius": 1600, "log10_per_second": {"r²SCAN+rVV10": -0.3, "HSE06-D3(BJ)": 0.0, "rev-vdW-DF2": -0.6, "RPBE": -3.1, "ωB97M-V": -0.8}, "spread_in_decades": 0.8}]}, {"of": "From the adsorbed complex over the saddle. The molecule can desorb instead, so this doesn't rank gases by how readily they react.", "rates": [{"celsius": 1100, "log10_per_second": {"r²SCAN+rVV10": 7.7, "HSE06-D3(BJ)": 7.4, "rev-vdW-DF2": 7.8, "RPBE": null, "ωB97M-V": 7.0}, "spread_in_decades": 0.8}, {"celsius": 1350, "log10_per_second": {"r²SCAN+rVV10": 8.5, "HSE06-D3(BJ)": 8.2, "rev-vdW-DF2": 8.5, "RPBE": null, "ωB97M-V": 7.8}, "spread_in_decades": 0.7}, {"celsius": 1600, "log10_per_second": {"r²SCAN+rVV10": 9.0, "HSE06-D3(BJ)": 8.8, "rev-vdW-DF2": 9.1, "RPBE": null, "ωB97M-V": 8.5}, "spread_in_decades": 0.6}]}]}, "states": {"about": "All of these are r²SCAN+rVV10's, unless a key names another method. An atom's number is its place in the cell, and a bonded neighbour is any atom within about 1.3 times the sum of the covalent radii, which at a saddle can be a mere contact. Energies count from the surface before the step, with any arriving gas far away. An imaginary wavenumber is from DFT's curvature along a direction that the optimiser's model gave, so its size is a lower limit. Stiff vibrations are the harmonic ones above 1300 cm⁻¹, of the atoms around the reacting bonds alone. A slab's gap and edges are those of the whole thin slab at its k-points, surface states and underside included, so they aren't the material's own. Those points omit Γ, so they can overstate even the slab's gap, and serve only to compare states. Where a molecule has no bound empty level, its LUMO is a state of its box. The dipole is the whole cell's, and is positive where its positive end is on top.", "in_order": [{"state": "the surface before the step", "is": "a minimum", "lengths_Å": {"N119–H125": 1.01}, "stiff_vibrations_per_cm": [3555], "bonded_neighbours_Å": {"N119": "H125 1.01, Al10 1.99, Al7 2.00, Al6 2.00", "H125": "N119 1.01"}, "bader_charges_e": {"N119": -1.99, "H125": 0.37}, "gap_eV": {"r²SCAN+rVV10": 4.36, "HSE06-D3(BJ)": 5.11}, "band_edges_from_the_vacuum_eV": {"r²SCAN+rVV10": {"highest_filled": -6.33, "lowest_empty": -1.97}, "HSE06-D3(BJ)": {"highest_filled": -6.86, "lowest_empty": -1.75}}, "dipole_e_Å": 1.11}, {"state": "the arriving gas", "is": "a molecule of InC₃H₉", "lengths_Å": {"In127–C128": 2.17}, "bonded_neighbours_Å": {"In127": "C128 2.17, C132 2.17, C136 2.17", "C128": "H130 1.09, H131 1.09, H129 1.09, In127 2.17"}, "bader_charges_e": {"In127": 1.23, "C128": -0.38}, "homo_lumo_gap_eV": {"r²SCAN+rVV10": 4.76, "HSE06-D3(BJ)": 5.4}}, {"state": "the adsorbed complex", "is": "a minimum off the path, the lowest that was found with the gas whole, which may lie at another site", "energy_eV": -1.07, "lengths_Å": {"In127–C128": 2.19, "In127–H124": 1.96, "In127–Al12": 3.6}, "bonded_neighbours_Å": {"Al12": "H124 1.63, N14 1.84, N23 1.84, N22 1.84", "H124": "Al12 1.63, In127 1.96", "In127": "H124 1.96, C136 2.19, C132 2.19, C128 2.19", "C128": "H130 1.09, H131 1.09, H129 1.09, In127 2.19"}, "bader_charges_e": {"Al12": 2.47, "H124": -0.73, "In127": 1.24, "C128": -0.38, "sum over the atoms from the gas": -0.14}, "gap_eV": {"r²SCAN+rVV10": 3.68, "HSE06-D3(BJ)": 4.42}, "dipole_e_Å": 0.87, "other_bonds_since_the_reactants": "H124–In127 formed"}, {"state": "the path's start", "is": "a minimum", "energy_eV": -0.58, "lengths_Å": {"C128–H125": 2.39, "In127–C128": 2.2, "N119–H125": 1.02, "In127–N119": 2.69}}, {"state": "the saddle", "is": "a saddle", "energy_eV": 0.35, "lengths_Å": {"C128–H125": 1.45, "In127–C128": 2.46, "N119–H125": 1.33, "In127–N119": 2.34}, "angles_deg": {"In127–C128–H125": 55, "N119–H125–C128": 176}, "imaginary_wavenumber_per_cm": 1420, "bonded_neighbours_Å": {"N119": "H125 1.33, Al10 1.98, Al7 1.98, Al6 2.03, In127 2.34", "H125": "N119 1.33, In127 2.01", "In127": "H125 2.01, C132 2.15, C136 2.15, C128 2.46, N119 2.34", "C128": "H129 1.09, H131 1.09, H130 1.10, In127 2.46"}, "bader_charges_e": {"N119": -2.14, "H125": 0.37, "In127": 1.34, "C128": -0.42}, "gap_eV": {"r²SCAN+rVV10": 3.11, "HSE06-D3(BJ)": 3.85}, "dipole_e_Å": 1.08}, {"state": "the path's end", "is": "a minimum", "energy_eV": -1.11, "lengths_Å": {"C128–H125": 1.09, "In127–C128": 3.4, "N119–H125": 2.78, "In127–N119": 2.12}, "bonded_neighbours_Å": {"N119": "Al10 1.96, Al7 1.96, Al6 1.98, In127 2.12", "H125": "C128 1.09", "In127": "N119 2.12, C136 2.16, C132 2.16", "C128": "H129 1.09, H131 1.09, H125 1.09, H130 1.09"}, "bader_charges_e": {"N119": -2.19, "H125": 0.0, "In127": 1.33, "C128": -0.01}, "gap_eV": {"r²SCAN+rVV10": 3.87, "HSE06-D3(BJ)": 4.65}, "dipole_e_Å": 1.2}, {"state": "the surface after the step", "is": "a minimum", "lengths_Å": {"In127–N119": 2.13}, "bonded_neighbours_Å": {"N119": "Al10 1.96, Al7 1.96, Al6 1.99, In127 2.13", "In127": "N119 2.13, C136 2.16, C132 2.16"}, "bader_charges_e": {"N119": -2.2, "In127": 1.31}, "gap_eV": {"r²SCAN+rVV10": 3.83, "HSE06-D3(BJ)": 4.59}, "band_edges_from_the_vacuum_eV": {"r²SCAN+rVV10": {"highest_filled": -5.77, "lowest_empty": -1.95}, "HSE06-D3(BJ)": {"highest_filled": -6.31, "lowest_empty": -1.72}}, "dipole_e_Å": 1.14}, {"state": "the leaving gas", "is": "a molecule of CH₄", "lengths_Å": {"C128–H125": 1.09}, "bonded_neighbours_Å": {"H125": "C128 1.09", "C128": "H129 1.09, H131 1.09, H130 1.09, H125 1.09"}, "bader_charges_e": {"H125": 0.0, "C128": 0.02}, "homo_lumo_gap_eV": {"r²SCAN+rVV10": 9.74, "HSE06-D3(BJ)": 10.18}}]}, "structures": {"about": "Positions in Å of the reacting groups and the atoms that hold them, with the vacuum along +z. The slab is periodic in its plane, so two bonded atoms may be printed a cell apart. The minima and saddles are r²SCAN+rVV10's.", "the path's start": "Al6 3.50 3.26 16.07; Al7 1.07 4.65 16.16; Al10 3.51 6.06 16.16; N119 2.68 4.67 17.35; H125 2.91 4.28 18.27; In127 1.96 5.90 19.64; C128 2.94 4.21 20.65; H129 4.00 4.16 20.41; H130 2.85 4.33 21.73; H131 2.46 3.27 20.38; C132 -0.19 5.67 19.42; H133 -0.40 4.72 18.92; H134 -0.66 5.61 20.41; H135 -0.64 6.49 18.87; C136 3.25 7.65 19.43; H137 3.51 8.05 20.41; H138 4.18 7.36 18.94; H139 2.76 8.44 18.85", "the saddle": "Al6 3.48 3.29 16.14; Al7 1.09 4.66 16.13; Al10 3.49 6.04 16.13; N119 2.66 4.71 17.34; H125 2.93 4.23 18.55; In127 1.99 5.86 19.27; C128 3.18 3.81 19.91; H129 4.28 3.76 19.85; H130 2.96 4.10 20.94; H131 2.76 2.81 19.79; C132 -0.06 5.30 19.59; H133 -0.23 4.32 19.12; H134 -0.29 5.21 20.65; H135 -0.74 6.04 19.15; C136 3.50 7.36 19.59; H137 3.65 7.56 20.65; H138 4.44 6.99 19.18; H139 3.22 8.30 19.10", "the path's end": "Al6 3.47 3.31 16.19; Al7 1.10 4.66 16.11; Al10 3.48 6.04 16.11; N119 2.65 4.73 17.31; H125 3.52 3.28 19.52; In127 2.09 5.68 19.12; C128 3.65 3.03 20.57; H129 4.71 3.03 20.81; H130 3.15 3.76 21.20; H131 3.22 2.05 20.76; C132 0.17 4.96 19.80; H133 0.05 3.94 19.45; H134 0.08 4.98 20.89; H135 -0.62 5.59 19.38; C136 3.67 6.98 19.82; H137 3.67 7.09 20.91; H138 4.62 6.56 19.50; H139 3.55 7.97 19.38"}, "notes_on_the_results": {"doubts": ["The path's start lies 0.48 eV above the adsorbed complex. No path up to it was converged, so a higher saddle may lie there. Or a much easier way may start from that complex."]}, "run_times": ["relaxations with the learned potential PET-MAD and D3(BJ) (126 atoms): 55 s on 8 vCPUs (AMD EPYC).", "search for the step's paths with the learned potential PET-MAD and D3(BJ) (139 atoms): 2,008 s on 16 vCPUs (AMD EPYC).", "r²SCAN+rVV10 relaxation in our DFT code, with the learned potential PET-MAD choosing the steps, 4 runs (126 to 139 atoms): 48 to 116 s each on 16 vCPUs (AMD EPYC).", "r²SCAN+rVV10 single point in our DFT code, with a search for lower electronic states, 7 runs (126 to 139 atoms): 85 to 324 s each on 16 vCPUs (AMD EPYC, AMD EPYC 9755, Intel Xeon).", "r²SCAN+rVV10 relaxation of a molecule in our DFT code, with the learned potential PET-MAD choosing the steps, 2 runs (5 to 13 atoms): 21 to 29 s each on 8 vCPUs (AMD EPYC, AMD EPYC 9755).", "r²SCAN+rVV10 single point of a molecule in our DFT code, with a search for lower electronic states, 2 runs (5 to 13 atoms): 24 to 27 s each on 8 vCPUs (AMD EPYC, AMD EPYC 9755).", "r²SCAN+rVV10 search for saddles and their ends in our DFT code, with the learned potential PET-MAD choosing the steps (139 atoms): 1,937 s on 16 vCPUs (Intel Xeon).", "rev-vdW-DF2 single point of a molecule in our DFT code, with a search for lower electronic states, 2 runs (5 to 13 atoms): 18 to 19 s each on 8 vCPUs (AMD EPYC, AMD EPYC 9755).", "RPBE single point of a molecule in our DFT code, with a search for lower electronic states, 2 runs (5 to 13 atoms): 8 to 12 s each on 8 vCPUs (AMD EPYC, AMD EPYC 9755).", "HSE06-D3(BJ) single point of a molecule in our DFT code, with a search for lower electronic states, 2 runs (5 to 13 atoms): 19 to 27 s each on 8 vCPUs (AMD EPYC, AMD EPYC 9755).", "ωB97M-V single point of a molecule in our DFT code, with a search for lower electronic states, 2 runs (5 to 13 atoms): 63 to 111 s each on 8 vCPUs (AMD EPYC, AMD EPYC 9755).", "rev-vdW-DF2 single point in our DFT code, with a search for lower electronic states (126 atoms): 93 s on 16 vCPUs (AMD EPYC).", "RPBE single point in our DFT code, with a search for lower electronic states (126 atoms): 48 s on 16 vCPUs (AMD EPYC).", "HSE06-D3(BJ) single point in our DFT code, with a search for lower electronic states (126 atoms): 700 s on 16 vCPUs (Intel Xeon).", "ωB97M-V single point in our DFT code, with a search for lower electronic states (126 atoms): 2,924 s on 16 vCPUs (Intel Xeon).", "rev-vdW-DF2 single points on 4 structures in our DFT code, with a search for lower electronic states (139 atoms): 653 s on 16 vCPUs (AMD EPYC 9755).", "RPBE single points on 4 structures in our DFT code, with a search for lower electronic states (139 atoms): 328 s on 16 vCPUs (Intel Xeon).", "HSE06-D3(BJ) single points on 4 structures in our DFT code, with a search for lower electronic states (139 atoms): 4,082 s on 16 vCPUs (AMD EPYC 9755).", "ωB97M-V single points on 4 structures in our DFT code, with a search for lower electronic states (139 atoms): 12,145 s on 16 vCPUs (Intel Xeon).", "r²SCAN+rVV10 force constants by finite differences in our DFT code, 5 runs (126 to 139 atoms): 1,033 to 6,199 s each on 16 vCPUs (AMD EPYC, AMD EPYC 9755, Intel Xeon).", "r²SCAN+rVV10 force constants by finite differences in our DFT code, 2 runs (5 to 13 atoms): 133 to 249 s each on 8 vCPUs (AMD EPYC, AMD EPYC 9755)."]}